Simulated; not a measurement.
{"formula": "LaRu4Sb12", "space_group": "Im-3", "property": "the thermal expansion, the Grüneisen parameter, and the volume and bulk modulus when warm", "method": {"name": "quasi-harmonic phonons, starting from the crystal as relaxed in r²SCAN", "program": "The DFT code; the learned potential PET-MAD; the learned potential PET-OMat", "settings": {"functional": "PBEsol", "axes": false}, "run_in": "PBEsol", "by_quantity": ["bulk modulus: PBEsol, Reuss's bound at 300 K, on the crystal relaxed again in that", "Grüneisen parameter, linear thermal expansion: PBEsol, quasi-harmonic to first order, at 300 K, on the crystal relaxed again in that", "heat capacity: PBEsol, quasi-harmonic to first order, at constant pressure, with the electrons' part, if any, at 300 K, on the crystal relaxed again in that", "mean linear thermal expansion: PBEsol, quasi-harmonic to first order, on the crystal relaxed again in that"], "in_general": "Phonons at a few wavevectors are calculated with the crystal pulled and pushed, after relaxing it in the chosen functional. Grüneisen's relation gives the expansion, at the volume of 0 K. Further anharmonicity and magnetic disorder are left out. For 50 simple crystals at 300 K, PBEsol and r²SCAN were typically 5–10% off measurement, and one time in ten a quarter off (Adachi, 2009; Corruccini and Gniewek, 1961; others). The DFT code gives the forces and stresses. Our own scripts take the compliance and the phonons by finite differences, and sum over the modes. Learned potentials, on structures that they relaxed, usually guide the choice of wavevectors and swelling.", "caveats": ["Learned potentials only chose its wavevectors and screened its stability.", "Here the full approximation takes each frequency as a straight line in the strain. In our test on seven cubic crystals, a fifth to a third of its rise over the first-order value came from that simplification.", "This first-order formula was chosen here over the full quasi-harmonic one because it matched measured expansions better, and this crystal may have been among those compared."]}, "notes": ["In DFT the crystal is stable at the wavevectors that were calculated, near the volume that zero-point motion gives it, and hasn't been tested elsewhere. The electrons are smeared by 0.25 eV, which can hide an instability that comes from states near the Fermi level. The crystal is stable throughout the zone in the learned potentials PET-MAD and PET-OMat, on structures that the potentials relaxed and DFT didn't. Left out are defects, melting and other changes of phase, and any anharmonicity beyond the modes' shift with strain."], "structure": {"cell": {"a": 9.337}, "sites": [["La", "2a", 0, 0, 0], ["Ru", "8c", 0.25, 0.25, 0.25], ["Sb", "24g", 0, 0.1582, 0.3413]], "relaxed_in": "r²SCAN", "starting_structure": "a calculated one from the Materials Project"}, "values": {"mean_linear_thermal_expansion_at_300_K_by_PBEsol_in_10⁻⁶/K": 8.9, "mean_linear_thermal_expansion_from_300_to_1000_K_by_PBEsol_in_10⁻⁶/K": 9.3, "mean_Grüneisen_parameter_at_300_K_by_PBEsol": 1.63, "thermal_pressure_coefficient_at_300_K_by_PBEsol_in_MPa/K": 2.79, "Reuss_bulk_modulus_at_300_K_by_PBEsol_in_GPa": "102.4 (and 106.3 at 0 K without vibrations)", "heat_capacity_at_constant_pressure_at_300_K_by_PBEsol_in_J/(K·mol_of_atoms)": 24.4, "volume_at_300_K_with_vibrations_by_PBEsol_in_Å³_per_atom": "23.61 (and 23.40 without them)", "mean_linear_thermal_expansion_at_300_K_in_the_full_quasi-harmonic_approximation_by_PBEsol_in_10⁻⁶/K": 9.3, "share_of_the_positive_part_of_the_expansion_at_300_K_that_modes_with_a_negative_Grüneisen_parameter_cancel_by_PBEsol_in_%": 0}, "notes_on_the_results": {"notes": ["Thermal expansion, quasi-harmonic to first order, in the DFT code with PBEsol, after relaxing the crystal again in that method, to 23.40 Å³ per atom. The phonons are frozen waves at one special wavevector, in a supercell of 34 atoms, with the crystal pulled and pushed by up to 0.8%. The wavevectors were chosen by the learned potentials PET-MAD and PET-OMat, which give 8.7 and 11.0 × 10⁻⁶/K for the mean coefficient, on structures that the potentials relaxed and DFT didn't. In our tests such a set typically missed a denser one's mean coefficient by 1%, and one time in ten by 4%.", "At 300 K the mean linear coefficient is 8.9 × 10⁻⁶/K. The mean coefficient is 6.3 at 100 K, 8.3 at 200 K, 9.1 at 400 K, 9.2 at 500 K, 9.3 at 700 K, 9.5 at 1000 K and 9.6 at 1300 K, and averages 9.3 from 300 to 1000 K. The modes and the stiffness are kept as at 0 K, so a real crystal's coefficient usually rises further when hot.", "At 300 K the coefficient is the mean Grüneisen parameter, 1.63, times the heat capacity, 1.71 J/(K cm³), over three times the bulk modulus, 104.9 GPa by Reuss's bound, all at the volume that zero-point motion gives at 0 K. The first two multiply to the thermal pressure coefficient, by which the pressure rises at fixed volume: 2.79 MPa/K. The full quasi-harmonic approximation, which lets the crystal soften as it swells, gives 9.3 × 10⁻⁶/K, which is no surer. Here the full approximation takes each frequency as a straight line in the strain. In our test on seven cubic crystals, a fifth to a third of its rise over the first-order value came from that simplification.", "The lowest third of the modes, at 77 cm⁻¹ on average and with 73% of their kinetic energy on Sb, have a Grüneisen parameter of 1.26, and add 2.3 × 10⁻⁶/K to the mean coefficient. For the middle third (139 cm⁻¹, 92% on Sb) those are 1.75 and 3.2, and for the highest (211 cm⁻¹, 53% on Ru) 1.91 and 3.3. In our test, a finer set of wavevectors typically moved such a parameter by under 0.1, but by up to 0.4, and a frequency by up to 6%. The electrons add 0.1 × 10⁻⁶/K to the mean coefficient. Modes with a negative Grüneisen parameter cancel under 1% of what the rest adds.", "Zero-point motion changes the static crystal's volume by +0.30%, and warming to 300 K by a further +0.58%, which makes 23.61 Å³ per atom. That takes the bulk modulus from the static crystal's 106.3 GPa to 102.4. The heat capacity at 300 K is 24.1 J/(K·mol of atoms) at constant volume, and 24.4 at constant pressure. Of each, 0.3 is the electrons'.", "The calculated modes' frequencies follow, in cm⁻¹ at the volume of 0 K, with each one's Grüneisen parameter under an even pressure in brackets. At H: 3 × 46 (3.68), 3 × 56 (−0.01), 3 × 72 (0.54), 3 × 90 (1.24), 3 × 99 (1.55), 3 × 108 (0.21), 3 × 122 (0.52), 2 × 127 (2.66), 128 (2.31), 2 × 144 (2.09), 3 × 146 (2.15), 148 (2.06), 3 × 155 (2.08), 2 × 168 (1.55), 3 × 179 (1.76), 3 × 198 (1.97), 211 (1.36), 213 (1.77), 3 × 226 (2.10), 2 × 234 (1.99), 3 × 240 (2.11)."], "on_the_method": {"caveats": ["The wavevectors were chosen by the learned potentials PET-MAD and PET-OMat, which give 8.7 and 11.0 × 10⁻⁶/K for the mean coefficient, on structures that the potentials relaxed and DFT didn't. In our tests such a set typically missed a denser one's mean coefficient by 1%, and one time in ten by 4%.", "For the middle third (139 cm⁻¹, 92% on Sb) those are 1.75 and 3.2, and for the highest (211 cm⁻¹, 53% on Ru) 1.91 and 3.3. In our test, a finer set of wavevectors typically moved such a parameter by under 0.1, but by up to 0.4, and a frequency by up to 6%."]}}, "run_times": {"this_calculation": ["PBEsol single point, 12 runs (17 atoms): from 8 s (3×3×3 k-mesh) to 19 s (5×5×5 k-mesh) on 4 vCPUs (Intel Xeon), summing to 3.2 min.", "PBEsol single point, 6 runs (34 atoms, 36 k-points): 33 to 96 s each on 16 vCPUs, summing to 5.5 min.", "PBEsol relaxation (17 atoms, 5×5×5 k-mesh, 5 steps): 9 s on 16 vCPUs (AMD EPYC).", "The learned potential PET-MAD, relaxation, and quasi-harmonic phonons in supercells (17-atom unit cell): 2.0 min on 4 vCPUs (AMD EPYC).", "The learned potential PET-OMat, relaxation, and quasi-harmonic phonons in supercells (17-atom unit cell): 1.9 min on 4 vCPUs (AMD EPYC).", "Together these used 2.0 vCPU-hours."]}}